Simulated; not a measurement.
{"formula": "K3Tl2PaSe6", "space_group": "C2/m", "property": "relaxed structure and formation energy", "method": {"name": "r²SCAN+rVV10", "program": "dft", "known_error": "On compounds of Pa to Cm in our tests, with or without rVV10, it missed over 50 measured formation enthalpies by 0.07 to 0.08 eV per atom and 147 volumes by 2.2% on average. Its competing phases and elements may have used any of our builds. Put on one zero, their energies agreed within 0.13 meV per atom in nine of ten, but about one magnetic run in fifty ended in another state."}, "notes": ["A learned potential took the relaxation's first steps, and DFT finished it. No distortion of lower symmetry was looked for, except any that an order of spins or orbitals brings, so the crystal may be unstable against one.", "The values with spin–orbit coupling rest on a further run, with no atom moved. All the others leave it out. With Pa to Cm we haven't tested the coupling's effect on the formation energy against measurement, and it can differ much between functionals and between programs.", "The hull is built from a list of measured and predicted phases of these elements, in the same method. Most of those were relaxed by a learned potential and then loosely by DFT, which in a few left the potential's cell as it was.", "In our tests the cohesive energies of Th to Cm missed by up to 1 eV per atom.", "Without spin–orbit coupling, which lowers free atoms of Tl, Pb, Bi and Po, the cohesive energy is too high.", "A label such as K1 counts that element's sites, in the structure's order.", "The formation energy is relative to bcc K, hcp Tl, tetragonal Pa and trigonal Se.", "Our list of phases has no other structure of this formula, so none was compared.", "Few compounds of Pa have been made, so a missing competing phase is likelier than usual.", "Protactinium has no stable isotope, so this crystal is radioactive."], "caution": "Some of these results are doubtful; see the notes after them.", "values": {"formation_energy_eV_per_atom": -1.149, "energy_above_hull_meV_per_atom": 50, "cohesive_energy_eV_per_atom": 3.69, "band_gap_eV": 0.0, "states_at_fermi_level_per_eV_per_atom": 0.24, "unenhanced_sommerfeld_coefficient_mJ_per_K2_per_mol_of_atoms": 0.57, "density_g_per_cm3": 5.68, "volume_Å3_per_atom": 29.98, "magnetic_order": "none", "formation_energy_with_spin_orbit_eV_per_atom": -1.139, "band_gap_with_spin_orbit_eV": 0.0, "states_at_fermi_level_with_spin_orbit_per_eV_per_atom": 0.24, "dimensions_of_bonding": 3, "is_polar": false, "nearest_neighbours_Å": {"Pa–Se": 2.79, "Tl–Se": 3.03, "K–Se": 3.23}, "neighbours": {"K1": "6 Se (4 at 3.23 and 2 at 3.43 Å) [KSe₆ octahedron, angles 76 to 104°]", "K2": "6 Se (2 at 3.23, 2 at 3.29 and 2 at 3.35 Å) [KSe₆ octahedron, angles 75 to 101°]", "Tl": "6 Se (2 at 3.03, 2 at 3.04 and 2 at 3.05 Å) [TlSe₆ octahedron, angles 80 to 95°]", "Pa": "6 Se at 2.79 Å [PaSe₆ octahedron]", "Se1": "1 Pa at 2.79 Å, 2 Tl at 3.04 Å and 3 K (2 at 3.29 and 1 at 3.43 Å)", "Se2": "1 Pa at 2.79 Å, 2 Tl at 3.03 and 3.05 Å and 3 K (2 at 3.23 and 1 at 3.35 Å)"}, "lowest_mixture_of_other_formulas": [{"formula": "K3PaSe4", "space_group": "P2/c", "share_of_atoms": 0.667, "formation_energy_eV_per_atom": -1.612, "structure_is_by_analogy": true}, {"formula": "TlSe", "space_group": "I4/mcm", "share_of_atoms": 0.333, "formation_energy_eV_per_atom": -0.371, "structure_is_from": "the Materials Project"}], "energy_above_that_mixture_meV_per_atom": 50}, "structure": {"cell": {"a": 7.436, "b": 12.853, "c": 7.92, "beta": 108.08}, "sites": [["K", "2a", 0, 0, 0], ["K", "4g", 0, 0.3232, 0], ["Tl", "4h", 0, 0.1645, 0.5], ["Pa", "2d", 0, 0.5, 0.5], ["Se", "4i", 0.2665, 0, 0.7164], ["Se", "8j", 0.2245, 0.3458, 0.712]], "relaxed_in": "r²SCAN+rVV10", "before_relaxation": {"source": "a calculated one from the Alexandria database", "space_group": "C2/m", "cell": {"a": 7.556, "b": 13.076, "c": 8.057, "beta": 108.24}, "sites": [["K", "2a", 0, 0, 0], ["K", "4g", 0, 0.324, 0], ["Tl", "4h", 0, 0.1648, 0.5], ["Pa", "2d", 0, 0.5, 0.5], ["Se", "4i", 0.2688, 0, 0.7132], ["Se", "8j", 0.2224, 0.3475, 0.7108]]}}, "notes_on_the_results": {"notes": ["The states at the Fermi level are averaged over about 0.1 eV. Its bands overlap so little that this average may be what gives it most of them, so they and the Sommerfeld coefficient are only rough.", "Through its 6 Se, Tl shares edges with 3 Tl and 3 Pa. Through its 6 Se, Pa shares edges with 6 Tl. That count leaves out K.", "No moments survive from a start with parallel spins.", "It has no gap, as the valence and conduction bands overlap, by at least 0.17 eV.", "With spin–orbit coupling it has no gap, as the valence and conduction bands overlap by at least 0.17 eV. Without it there is none, as they overlap by at least 0.17 eV. The two overlaps come from different k-points, so a change in them needn't all be the coupling's."]}, "run_times": {"relaxation_and_ground_state": ["The learned potential PET-MAD, first guess at the structure, which DFT may not use (12 atoms): 12 s on 4 vCPUs (AMD EPYC).", "r²SCAN+rVV10 single point (12 atoms, 3×3×3 k-mesh, spin-polarised): 32 s on 4 vCPUs (Intel Xeon).", "r²SCAN+rVV10 single point, 4 runs (12 atoms): from 6 s (100 k-points, light settings) to 26 s (256 k-points) on 16 vCPUs, summing to 66 s.", "r²SCAN+rVV10 relaxation (12 atoms, 5×5×5 k-mesh, 5 steps): 15 s on 16 vCPUs (Intel Xeon).", "r²SCAN+rVV10 single point with band energies, 3 runs (12 atoms, 135 k-points): from 21 s (bands at 61 k-points) to 38 s (bands at 215 k-points) on 16 vCPUs, summing to 85 s.", "r²SCAN+rVV10 single point with density of states (12 atoms, 63 k-points, 504-point k-mesh for the density of states): 20 s on 16 vCPUs (Intel Xeon).", "r²SCAN+rVV10+SOC single point with density of states (12 atoms, 63 k-points, 504-point k-mesh for the density of states): 1.7 min on 16 vCPUs (Intel Xeon).", "r²SCAN+rVV10+SOC single point with band energies (12 atoms, 63 k-points, bands at 14 k-points): 24 s on 16 vCPUs (Intel Xeon).", "Together these used 86 vCPU-minutes."]}}